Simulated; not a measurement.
{"formula": "Cs2Cd3Te4", "space_group": "Ibam", "property": "an insulator's quasiparticle gap, as photoemission measures it", "method": {"name": "G₀W₀, starting from the crystal as relaxed in r²SCAN+rVV10", "program": "dft", "settings": {"start": "r²SCAN"}, "as_run": ["G₀W₀ from r²SCAN, by the DFT code, on the structure that r²SCAN+rVV10 relaxed in the DFT code, with the screening's full dependence on frequency and without spin–orbit coupling or phonons."], "by_quantity": ["band gap, least direct gap: G₀W₀ from r²SCAN"], "in_general": "One step of many-body perturbation theory corrects a starting functional's band edges for screened exchange and correlation. Excitons, phonons and spin–orbit coupling, which usually lower absorption edges, are left out. Started from r²SCAN it averaged 0.1 eV above 24 simple solids' measured gaps, and started from HSE06 0.3, scattering by 0.2. From r²SCAN, shallow filled d levels left gaps too narrow, by 1.4 eV in CuCl and 0.5 in ZnO, probably partly because our basis is incomplete. The DFT code calculates the quasiparticle levels. Our own scripts extrapolate them in plane waves and k-points, interpolate the corrections onto the crystal's denser bands, and for heavy atoms may estimate spin–orbit coupling from its effect in r²SCAN."}, "notes": ["G₀W₀ from r²SCAN, by the DFT code, on the structure that r²SCAN+rVV10 relaxed in the DFT code, with the screening's full dependence on frequency and without spin–orbit coupling or phonons."], "structure": {"cell": {"a": 6.716, "b": 13.124, "c": 15.493}, "sites": [["Cs", "8j", 0.2309, 0.3779, 0], ["Cd", "4a", 0, 0, 0.25], ["Cd", "8g", 0, 0.2719, 0.25], ["Te", "16k", 0.2267, 0.8699, 0.3595]], "relaxed_in": "r²SCAN+rVV10", "starting_structure": "a measured one from the Crystallography Open Database"}, "values": {"band_gap_by_G₀W₀_from_r²SCAN_in_eV": 2.98, "least_direct_gap_by_G₀W₀_from_r²SCAN_in_eV": 2.98, "excess_of_the_least_direct_gap_over_the_band_gap_by_G₀W₀_from_r²SCAN_in_eV": 0}, "notes_on_the_results": {"notes": ["Band gap by G₀W₀: 2.98 eV, direct, at Γ.", "In r²SCAN without rVV10, G₀W₀'s two edge states lie 2.22 eV apart. With bare exact exchange in place of r²SCAN's exchange and correlation they would lie 7.7 eV apart, so screening takes back 4.7 eV. The quasiparticles' weights Z are 0.77 at the top and 0.81 at the bottom.", "Convergence: 9 k-points, with the screening and the empty bands cut off at 100 eV, give an unconverged 2.86 eV. Extrapolating the mesh, from 3 and 9 points, changes that by +0.03 eV. Extrapolating the basis, by runs with harder PAW files and cutoffs of up to 260 eV on a coarser mesh, and by a remainder that is fitted to higher cutoffs in small cells, changes it by +0.09 eV. The numerical error is about ±0.06 eV, mostly from the basis.", "Spin–orbit coupling narrows r²SCAN's gap by 0.22 eV, and with its effect on each edge G₀W₀ would give about 2.76 eV."], "on_the_method": {"caveats": ["The numerical error is about ±0.06 eV, mostly from the basis."], "uncertainty_of_the_calculation": {"band gap": "0.06 eV"}}}, "run_times": {"this_calculation": ["G₀W₀@r²SCAN quasiparticle energies with their ground state, 3 runs (18 atoms): from 27 s (3 k-points, 1,692 bands, 100 eV screening cutoff) to 2.1 min (1 k-point, 3,428 bands, 165 eV screening cutoff) on 16 vCPUs (Intel Xeon), summing to 3.5 min.", "G₀W₀@r²SCAN quasiparticle energies with their ground state, 2 runs (18 atoms, 1 k-point): 35 s (1,692 bands, 100 eV screening cutoff) and 1.7 min (1,810 bands, 105 eV screening cutoff) on 4 vCPUs (AMD EPYC).", "G₀W₀@r²SCAN quasiparticle energies with their ground state (18 atoms, 1 k-point, 6,642 bands, 260 eV screening cutoff): 3.9 min on 60 vCPUs (AMD EPYC).", "r²SCAN+rVV10 single point with band energies (18 atoms, 24 k-points, bands at 3 k-points): 16 s on 4 vCPUs (Intel Xeon).", "r²SCAN single point, 2 runs (18 atoms): 29 s (24 k-points) and 46 s (72 k-points) on 4 vCPUs (Intel Xeon).", "r²SCAN single point with band energies (18 atoms, 24 k-points, bands at 29 k-points): 10 s on 16 vCPUs (AMD EPYC).", "r²SCAN single point with band energies (18 atoms, 24 k-points, bands at 4 k-points): 19 s on 4 vCPUs (Intel Xeon).", "r²SCAN+SOC single point with band energies (18 atoms, 24 k-points, with a search for the band edges over many further k-points): 28 s on 16 vCPUs (AMD EPYC).", "Together these used 5.3 vCPU-hours."]}}